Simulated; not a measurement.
{"subject": "A step of wet etching: the Si–N bond of Si(NH₂)₃–N(CH₃)₂, attacked in water by HF₂⁻, with 3 further water molecules", "context": "The cluster is a free molecule that stands for one site of SiCN, with no lattice to hold it. The etchant is met in buffered and dilute HF. Clusters and etchants are crossed systematically, so this needn't be a workable etch, and one step's rate isn't a film's etch rate.", "cluster_smiles": "C[N:2](C)[Si:1](N)(N)N", "etchant_smiles": "[F-:3].F", "numbered_atoms": "1 is the centre, 2 leaves it, and 3 or an atom like it attacks. Protons on N, O, S and halogens are free to move, so the names are of the starting forms.", "total_charge": -1, "method": {"search": "A learned potential (OrbMol-v2), with a correction for the solvent that we fitted to DFT, searched at random for the complexes, intermediates and saddles, with protons passing directly or by way of the other molecules. It kept only paths on which the named etchant breaks the named bond, though a water may bind the centre too, and which leave the cluster's other bonds whole. So an attack by another of the molecules, on another bond or on a capping group may be faster. Most of that search ran on a quicker network that we taught to copy the potential, which then refined the lowest. All structures are closed shells, so no path by way of radicals, or of the solid's own electrons and holes, was searched.", "structures_and_vibrations": "B3LYP-D4 in PySCF, in a C-PCM continuum of water with SMD's radii (but at least 2 Å for metals), then converged the lowest candidates, followed each saddle downhill to both its ends by relaxations in short steps, and gave the vibrations, by differences of its forces. Its basis is def2-SVP on H to F, and def2-TZVP on heavier atoms without the main groups' f functions, with diffuse functions on N, chalcogens and halogens. Every structure, vibration and energy here is from DFT or beyond. ", "energies": "Final energies are single points by PySCF, in the def2-TZVPD basis with density fitting, in SMD's continuum of water at 25 °C, with SMD18's radii for Br and I and at least 2 Å for each metal. Elements past Kr have def2's scalar-relativistic core potentials, and there is no other relativity, no spin–orbit coupling and no counterpoise correction. The second continuum is C-PCM, with 1.2 times the van der Waals radii (1.32 Å for H, and at least 2.4 Å for metals) and no surface tensions. The values in a vacuum are on the same structures. There most ions with two or more negative charges don't bind their last electrons, which only the basis holds in. CCSD(T) is a composite estimate of its basis limit in a vacuum, with ωB97M-V's solvation energy added: Hartree–Fock in quadruple zeta, MP2's correlation extrapolated from triple and quadruple zeta (both by PySCF), and Psi4's DLPNO-CCSD(T) less its local MP2 in triple zeta, with its normal cut-offs, but for a tight one on pairs and looser ones on triples. The bases are jun-cc-pV(n+d)Z for H, B to F and Al to Cl, cc-pwCVnZ for the d block, and aug-cc-pwCVnZ less its highest diffuse shell for the heavier p block, with core potentials from Cu on. The d block's outer cores and the heavier p block's d shells are correlated, and other cores are frozen. On 14 small reactions of ours, the local approximation was 0.014 eV (0.6% of their mean size) from canonical CCSD(T) on average, and at most 0.04 eV (3%), and bound every complex a little too weakly.", "charges_and_bond_orders": "Charges, Wiberg's bond orders (both in intrinsic atomic orbitals) and frontier levels are ωB97M-V's in SMD. Atoms are numbered by their lines in that point's own structure, and angles are in degrees.", "free_energies": "A free energy adds to each method's energy the zero-point and thermal terms of a rigid rotor and harmonic oscillator, with Grimme's free-rotor entropy for soft modes, at 1 mol/L. Each state is the lowest arrangement that was found for it, with no symmetry number or entropy of conformers, so values are for one bond. Changes of conformer and of hydrogen bonds, the moves of protons away from an intermediate's centre or within the reactants' and products' complexes, and a metal's uptake of water are all taken to be fast.", "barriers_and_rates": "The barrier is the largest rise in free energy along the path, from the separate reactants, their complex, or any intermediate that is reached before that rise's top. B3LYP-D4, with estimated thermal terms, judges which minima off the path are so reached. But where such a minimum seemed deep enough to raise the barrier, and its way in lay within about 30 kJ/mol of that top, ωB97M-V at 25 °C settles it for all methods. Every method's barrier is along the path that is lowest by ωB97M-V, which needn't be its own lowest. Rates are Eyring's, with no tunnelling or recrossing. The continuum is that of pure water at 25 °C at every temperature, which is a rough stand-in for a hot or concentrated bath, and its own entropy is counted in the energy. Bringing molecules together costs a gas's entropy here, so a barrier from the separate reactants probably grows too fast with temperature, by roughly 15 kJ/mol in 100 K, and these rates give no reliable activation energy."}, "known_errors": "These calculations missed their check against measurements, in every method. On 31 measured rates of molecules in water, ωB97M-V's barriers are 13 kJ/mol (17%) off on average, which is over a hundredfold in rate. It orders 49 of 53 clearly different pairs of molecules' rates rightly, but its differences are about as far off as the measured ones are large. Against 19 etch rates of Si, Ge and their compounds, each taken as one site's barrier, it's 27 kJ/mol (30%) off, and orders only 16 of 21 clear pairs rightly, so it doesn't predict selectivities. Its 22 activation energies are 30 kJ/mol (51%) too low on average. No molecule tested an oxidation, fluoride's attack on Si, or any bond of Si or Ge but Si–O, and nothing tested HfO₂, ZrO₂, a low-k film or any III–V compound but AlN. For Si–N bonds, ωB97M-V's barriers are 38 kJ/mol (40%) too low on average against six etch rates of silicon nitride, and they wrongly make it faster than silica in dilute HF. In our own tests, three new searches in place of the one, with an earlier and less thorough way of following them up, moved 102 barriers by 4 kJ/mol (6%) on average, 13 of them by over 10, and by at most 26. Converging and vibrating the structures again in a triple-zeta basis on every atom moved 21 smaller cases' barriers by 1.2 kJ/mol (1.4%) on average, and by at most 4. The forces leave out the grid's response. Adding it, on a finer grid, moved 34 structures' free energies by 0.3 kJ/mol on average (0.4% of a typical barrier), and by at most 3.", "separate_reactants": {"about": "The zero of every level is the cluster alone at 1 mol/L, and the etchant together with its waters at 1 mol/L, each in the continuum. The etchant's waters are arranged as in a further search, for forms with fewer hydrogen bonds, whose softer vibrations lower the free energy. ", "cluster": {"centre": "Si4", "centre's_charge": 1.71, "centre's_neighbours": [{"atoms": "Si4–N2", "group": "N(C)(C), which leaves", "length_ang": 1.728, "bond_order": 0.76, "charge": -0.7, "hydrogen_bonds_accepted": 0}, {"atoms": "Si4–N5", "group": "NH₂", "length_ang": 1.725, "bond_order": 0.8, "charge": -1.05, "hydrogen_bonds_accepted": 0, "angle_from_the_leaving_atom": 105}, {"atoms": "Si4–N6", "group": "NH₂", "length_ang": 1.725, "bond_order": 0.8, "charge": -1.05, "hydrogen_bonds_accepted": 0, "angle_from_the_leaving_atom": 105}, {"atoms": "Si4–N7", "group": "NH₂", "length_ang": 1.729, "bond_order": 0.79, "charge": -1.06, "hydrogen_bonds_accepted": 0, "angle_from_the_leaving_atom": 121}], "highest_filled_eV": -8.281, "lowest_empty_eV": 0.915}, "etchant_with_its_waters": {"molecules": "HF₂⁻ + 3 H₂O", "highest_filled_eV": -11.33, "imaginary_modes_counted_as_real_per_cm": ["52i"]}}, "mechanism": "associative: the centre takes a new group, and the bond breaks afterwards", "lowest_path_found": [{"point": "the reactants' complex", "molecules": "SiC₂H₁₃N₄⁺ + 2 F⁻ + 3 H₂O", "free_energy_at_25_C_kJ_per_mol": {"ωB97M-V": 15.4, "PBE0-D3(BJ)": 11.8, "r²SCAN-D4": 2.7, "LC-ωPBE-D3(BJ)": 15.1, "ωB97M-V in C-PCM": 26.4}, "energy_without_thermal_terms_by_ωB97M-V_kJ_per_mol": -75.6, "centre": "Si4", "centre's_charge": 1.75, "centre's_neighbours": [{"atoms": "Si4–N2", "group": "NH(C)(C), which leaves", "length_ang": 1.867, "bond_order": 0.51, "charge": -0.52, "hydrogen_bonds_accepted": 0}, {"atoms": "Si4–N5", "group": "NH₂", "length_ang": 1.71, "bond_order": 0.81, "charge": -1.03, "hydrogen_bonds_accepted": 1, "angle_from_the_leaving_atom": 106}, {"atoms": "Si4–N6", "group": "NH₂", "length_ang": 1.69, "bond_order": 0.89, "charge": -1.04, "hydrogen_bonds_accepted": 0, "angle_from_the_leaving_atom": 111}, {"atoms": "Si4–N7", "group": "NH₂", "length_ang": 1.694, "bond_order": 0.88, "charge": -1.05, "hydrogen_bonds_accepted": 0, "angle_from_the_leaving_atom": 101}]}, {"point": "saddle 1", "what": "Between the two ends of its descents, Si4–F9 forms.", "unstable_mode_per_cm": "158i", "that_mode_mostly_changes": ["Si4–F9"], "free_energy_at_25_C_kJ_per_mol": {"ωB97M-V": 30.7, "PBE0-D3(BJ)": 37.5, "r²SCAN-D4": 22.9, "LC-ωPBE-D3(BJ)": 34.5, "ωB97M-V in C-PCM": 45.8}, "energy_without_thermal_terms_by_ωB97M-V_kJ_per_mol": -62.5, "centre": "Si4", "centre's_charge": 1.73, "centre's_neighbours": [{"atoms": "Si4–N2", "group": "NH(C)(C), which leaves", "length_ang": 1.898, "bond_order": 0.48, "charge": -0.49, "hydrogen_bonds_accepted": 0}, {"atoms": "Si4–N5", "group": "NH₂", "length_ang": 1.717, "bond_order": 0.81, "charge": -1.0, "hydrogen_bonds_accepted": 1, "angle_from_the_leaving_atom": 111}, {"atoms": "Si4–N6", "group": "NH₂", "length_ang": 1.73, "bond_order": 0.79, "charge": -1.05, "hydrogen_bonds_accepted": 0, "angle_from_the_leaving_atom": 103}, {"atoms": "Si4–N7", "group": "NH₂", "length_ang": 1.696, "bond_order": 0.87, "charge": -1.03, "hydrogen_bonds_accepted": 0, "angle_from_the_leaving_atom": 109}, {"atoms": "Si4–F9", "group": "F", "length_ang": 2.295, "bond_order": 0.18, "charge": -0.69, "hydrogen_bonds_accepted": 2, "angle_from_the_leaving_atom": 74}]}, {"point": "intermediate 1", "what": "an adduct", "molecules": "SiC₂H₁₃N₄F + F⁻ + 3 H₂O", "free_energy_at_25_C_kJ_per_mol": {"ωB97M-V": -16.0, "PBE0-D3(BJ)": -13.3, "r²SCAN-D4": -27.7, "LC-ωPBE-D3(BJ)": -10.9, "ωB97M-V in C-PCM": -5.2}, "energy_without_thermal_terms_by_ωB97M-V_kJ_per_mol": -118.3, "centre": "Si4", "centre's_charge": 1.75, "centre's_neighbours": [{"atoms": "Si4–N2", "group": "NH(C)(C), which leaves", "length_ang": 2.073, "bond_order": 0.38, "charge": -0.49, "hydrogen_bonds_accepted": 0}, {"atoms": "Si4–N5", "group": "NH₂", "length_ang": 1.726, "bond_order": 0.81, "charge": -1.04, "hydrogen_bonds_accepted": 0, "angle_from_the_leaving_atom": 89}, {"atoms": "Si4–N6", "group": "NH₂", "length_ang": 1.764, "bond_order": 0.72, "charge": -1.01, "hydrogen_bonds_accepted": 1, "angle_from_the_leaving_atom": 89}, {"atoms": "Si4–N7", "group": "NH₂", "length_ang": 1.756, "bond_order": 0.73, "charge": -1.0, "hydrogen_bonds_accepted": 1, "angle_from_the_leaving_atom": 88}, {"atoms": "Si4–F8", "group": "F", "length_ang": 1.732, "bond_order": 0.47, "charge": -0.67, "hydrogen_bonds_accepted": 0, "angle_from_the_leaving_atom": 177}]}, {"point": "saddle 2", "what": "Between the two ends of its descents, Si4–N2 breaks.", "unstable_mode_per_cm": "48i", "that_mode_mostly_changes": ["N2–Si4"], "free_energy_at_25_C_kJ_per_mol": {"ωB97M-V": -6.2, "PBE0-D3(BJ)": -2.3, "r²SCAN-D4": -13.0, "LC-ωPBE-D3(BJ)": 0.3, "ωB97M-V in C-PCM": 6.4}, "energy_without_thermal_terms_by_ωB97M-V_kJ_per_mol": -87.0, "centre": "Si4", "centre's_charge": 1.81, "centre's_neighbours": [{"atoms": "Si4–N2", "group": "NH(C)(C), which leaves", "length_ang": 2.573, "bond_order": 0.17, "charge": -0.5, "hydrogen_bonds_accepted": 0}, {"atoms": "Si4–N5", "group": "NH₂", "length_ang": 1.731, "bond_order": 0.77, "charge": -1.01, "hydrogen_bonds_accepted": 1, "angle_from_the_leaving_atom": 82}, {"atoms": "Si4–N6", "group": "NH₂", "length_ang": 1.712, "bond_order": 0.83, "charge": -1.04, "hydrogen_bonds_accepted": 0, "angle_from_the_leaving_atom": 81}, {"atoms": "Si4–N7", "group": "NH₂", "length_ang": 1.735, "bond_order": 0.76, "charge": -1.01, "hydrogen_bonds_accepted": 1, "angle_from_the_leaving_atom": 85}, {"atoms": "Si4–F8", "group": "F", "length_ang": 1.67, "bond_order": 0.54, "charge": -0.63, "hydrogen_bonds_accepted": 0, "angle_from_the_leaving_atom": 176}], "other_imaginary_modes_counted_as_real_per_cm": ["6i"]}, {"point": "the products' complex", "molecules": "SiH₆N₃F + C₂H₇N + F⁻ + 3 H₂O", "free_energy_at_25_C_kJ_per_mol": {"ωB97M-V": -28.3, "PBE0-D3(BJ)": -31.5, "r²SCAN-D4": -40.6, "LC-ωPBE-D3(BJ)": -22.1, "ωB97M-V in C-PCM": -16.2}, "energy_without_thermal_terms_by_ωB97M-V_kJ_per_mol": -113.4, "centre": "Si4", "centre's_charge": 1.85, "centre's_neighbours": [{"atoms": "Si4–N2", "group": "NH(C)(C), which leaves", "length_ang": 4.118, "bond_order": 0, "charge": -0.5, "hydrogen_bonds_accepted": 1}, {"atoms": "Si4–N5", "group": "NH₂", "length_ang": 1.717, "bond_order": 0.79, "charge": -1.04, "hydrogen_bonds_accepted": 1}, {"atoms": "Si4–N6", "group": "NH₂", "length_ang": 1.71, "bond_order": 0.81, "charge": -1.03, "hydrogen_bonds_accepted": 1}, {"atoms": "Si4–N7", "group": "NH₂", "length_ang": 1.694, "bond_order": 0.84, "charge": -1.05, "hydrogen_bonds_accepted": 1}, {"atoms": "Si4–F8", "group": "F", "length_ang": 1.637, "bond_order": 0.6, "charge": -0.6, "hydrogen_bonds_accepted": 0}]}], "barrier": {"at_25_C_kJ_per_mol": {"ωB97M-V": 30.7, "PBE0-D3(BJ)": 37.5, "r²SCAN-D4": 22.9, "LC-ωPBE-D3(BJ)": 34.5, "ωB97M-V in C-PCM": 45.8}, "range_over_the_methods_kJ_per_mol": 22.9, "that_range_as_percent_of_ωB97M-V's_barrier": 74, "by_ωB97M-V_it_runs": "from the separate reactants to saddle 1", "its_parts_by_ωB97M-V_kJ_per_mol": {"energy_in_a_vacuum": 86.7, "the_continuum": -149.2, "zero_point_energy": 28.2, "thermal_enthalpy": -8.4, "minus_T_times_entropy": 73.4}, "the_same_rise_by_the_structures'_B3LYP-D4_kJ_per_mol": 34.6}, "rates": [{"celsius": 25, "barrier_by_ωB97M-V_kJ_per_mol": 30.7, "log10_of_the_rate_per_second_with_1_mol_per_L_of_etchant": {"ωB97M-V": 7.4, "PBE0-D3(BJ)": 6.2, "r²SCAN-D4": 8.8, "LC-ωPBE-D3(BJ)": 6.7, "ωB97M-V in C-PCM": 4.8}, "log10_of_the_dilute_rate_constant_from_the_separate_reactants_by_ωB97M-V_L_per_mol_s": 7.4}, {"celsius": 80, "barrier_by_ωB97M-V_kJ_per_mol": 43.6, "log10_of_the_rate_per_second_with_1_mol_per_L_of_etchant": {"ωB97M-V": 6.4, "PBE0-D3(BJ)": 5.4, "r²SCAN-D4": 7.6, "LC-ωPBE-D3(BJ)": 5.9, "ωB97M-V in C-PCM": 4.2}}], "net_reaction": {"about": "That bond's reaction with the neutral reagent, between separate molecules in the continuum with no explicit water, each at 1 mol/L but for water, which is pure. Against eight measured equilibria, ωB97M-V's net reactions are 28 kJ/mol (109%) too favourable for the four in which HF replaces a borate's OH, and 6 (47%) off on average for the rest. Against the NBS tables (Wagman et al., J. Phys. Chem. Ref. Data 11, Suppl. 2, 1982), ωB97M-V in SMD hydrates a lone HF 14 kJ/mol (43%) too weakly, and a water 4 kJ/mol (16%) too strongly, which by itself makes the side with HF too high.", "smiles": "CN(C)[Si](N)(N)N + F >> CNC + N[Si](N)(N)F", "free_energy_at_25_C_kJ_per_mol": {"ωB97M-V": -114.5, "PBE0-D3(BJ)": -110.3, "r²SCAN-D4": -118.9, "LC-ωPBE-D3(BJ)": -110.7, "CCSD(T)": -112.0, "ωB97M-V in C-PCM": -104.2}, "energy_without_thermal_terms_by_ωB97M-V_kJ_per_mol": -106.5}, "other_saddles_or_held_points": {"about": "These are the structures' own B3LYP-D4 energies, with no thermal terms, above the reactants' complex. None is on the paths above.", "list": [{"between": ["intermediate 1", "an adduct"], "is_a_saddle": true, "energy_kJ_per_mol": 15.6, "changing_bonds_ang": ["N–H 1.23", "O–H 1.29"]}, {"between": ["an adduct", "an adduct"], "is_a_saddle": true, "energy_kJ_per_mol": 20.2, "changing_bonds_ang": ["N–H 1.25", "O–H 1.26"]}, {"between": ["the reactants' complex", "an adduct"], "is_a_saddle": true, "energy_kJ_per_mol": 42.4, "changing_bonds_ang": ["Si–F 2.33"]}]}, "starts_in_the_search": 10145, "series": ["Si(NH₂)₃ bound to N, in which what changes is the group that leaves", "Si(NH₂)₃–N(CH₃)₂ with each etchant"], "structures_ang": {"the separate cluster": ["C -1.256 0.405 1.543", "N -0.023 0.363 0.769", "C 1.153 0.417 1.625", "Si 0.029 -0.207 -0.862", "N -1.438 0.352 -1.575", "N 1.564 0.300 -1.463", "N 0.012 -1.897 -1.226", "H -2.136 0.360 0.888", "H -1.323 -0.439 2.261", "H -1.317 1.338 2.135", "H 2.076 0.389 1.033", "H 1.160 1.347 2.225", "H 1.183 -0.430 2.341", "H -1.742 1.312 -1.429", "H -1.671 0.048 -2.518", "H 1.890 1.249 -1.295", "H 1.852 -0.014 -2.387", "H 0.826 -2.462 -0.997", "H -0.840 -2.430 -1.067"], "the reactants' complex": ["C 2.008 1.487 1.174", "N 1.469 0.521 0.176", "C 2.499 0.192 -0.849", "Si -0.150 1.054 -0.585", "N -0.593 -0.170 -1.693", "N 0.020 2.507 -1.432", "N -1.115 1.266 0.790", "F -2.850 -2.307 0.760", "F 1.020 -1.708 1.461", "O -0.517 -2.928 -0.330", "O -3.458 -0.683 -1.195", "O -1.321 -1.231 2.627", "H 1.273 1.638 1.970", "H 2.937 1.082 1.598", "H 2.221 2.446 0.682", "H 2.116 -0.589 -1.517", "H 2.741 1.090 -1.433", "H 3.404 -0.170 -0.344", "H -0.298 -0.079 -2.665", "H -0.505 -1.148 -1.390", "H 0.181 3.389 -0.953", "H 0.335 2.538 -2.399", "H -1.164 0.531 1.502", "H -2.036 1.681 0.656", "H -2.561 -0.401 -1.478", "H -1.412 -2.745 0.055", "H 0.107 -2.525 0.323", "H -3.270 -1.302 -0.436", "H 1.277 -0.389 0.708", "H -1.937 -1.632 1.960", "H -0.421 -1.415 2.258"], "saddle 1": ["C 2.417 1.848 0.859", "N 1.793 0.675 0.194", "C 2.613 0.200 -0.951", "Si -0.032 0.939 -0.257", "N -0.562 -0.236 -1.391", "N 0.017 2.358 -1.246", "N -0.866 1.504 1.107", "F -3.102 -3.092 0.365", "F 0.034 -0.937 1.064", "O -0.499 -3.304 -0.073", "O -3.382 -0.884 -1.032", "O -2.189 -1.654 2.392", "H 1.805 2.146 1.718", "H 3.427 1.576 1.196", "H 2.478 2.678 0.144", "H 2.204 -0.744 -1.328", "H 2.593 0.955 -1.748", "H 3.649 0.047 -0.617", "H -0.505 0.016 -2.376", "H -0.341 -1.219 -1.253", "H 0.224 3.262 -0.828", "H 0.409 2.312 -2.183", "H -1.395 2.369 1.062", "H -1.116 0.916 1.893", "H -2.451 -0.588 -1.148", "H -1.484 -3.293 0.048", "H -0.214 -2.472 0.374", "H -3.303 -1.729 -0.512", "H 1.737 -0.092 0.877", "H -2.603 -2.213 1.685", "H -1.356 -1.345 1.965"], "intermediate 1": ["C -1.413 -1.684 0.992", "N -0.322 -1.184 0.124", "C 0.404 -2.337 -0.461", "Si -0.831 0.279 -1.253", "N -1.614 -0.923 -2.214", "N -1.677 1.160 0.019", "N 0.876 0.672 -1.385", "F -1.183 1.500 -2.431", "F 1.443 -0.296 2.075", "O 3.501 1.015 1.182", "O -0.028 1.868 2.179", "O 1.591 2.929 0.128", "H -1.775 -0.882 1.647", "H -2.246 -2.061 0.382", "H -1.045 -2.502 1.630", "H 0.886 -2.921 0.338", "H -0.296 -2.992 -0.997", "H 1.171 -1.994 -1.165", "H -2.202 -0.626 -2.987", "H -1.879 -1.843 -1.881", "H -2.125 2.005 -0.334", "H -2.385 0.645 0.539", "H 1.157 0.996 -2.310", "H 1.585 0.030 -1.042", "H 0.543 1.053 2.224", "H 3.035 1.776 0.779", "H 2.745 0.466 1.536", "H -0.647 1.655 1.426", "H 0.354 -0.732 0.775", "H 1.065 2.759 0.941", "H 1.310 2.170 -0.457"], "saddle 2": ["C 1.930 -0.299 1.725", "N 0.593 -0.490 2.296", "C 0.260 0.579 3.242", "Si -1.298 -0.806 0.579", "N -0.118 -1.831 -0.165", "N -2.171 -1.196 1.999", "N -1.029 0.868 0.214", "F -2.552 -1.115 -0.481", "F 0.114 0.325 -3.979", "O -1.700 1.521 -2.489", "O 1.623 -0.377 -1.946", "O 1.213 1.973 -5.620", "H 2.697 -0.152 2.509", "H 2.217 -1.168 1.119", "H 1.934 0.591 1.077", "H 1.022 0.683 4.037", "H 0.197 1.538 2.704", "H -0.713 0.385 3.713", "H 0.574 -2.288 0.423", "H -0.513 -2.524 -0.802", "H -3.018 -1.751 1.902", "H -1.747 -1.325 2.911", "H -0.068 1.195 0.295", "H -1.620 1.517 0.736", "H 0.585 -1.380 2.799", "H -1.024 1.063 -3.054", "H -1.467 1.267 -1.560", "H 1.011 -0.850 -1.332", "H 1.056 -0.121 -2.720", "H 0.783 1.343 -4.969", "H 1.232 2.826 -5.163"], "the products' complex": ["C -3.430 0.337 0.213", "N -2.123 0.772 -0.268", "C -2.053 0.917 -1.717", "Si 0.959 -1.932 0.107", "N 2.597 -2.276 0.491", "N 0.969 -1.287 -1.476", "N 0.156 -0.886 1.170", "F 0.070 -3.303 0.205", "F 1.451 1.721 1.423", "O -0.948 2.856 1.119", "O 1.805 1.522 -1.191", "O 3.626 0.236 1.666", "H -3.395 0.189 1.303", "H -3.770 -0.609 -0.255", "H -4.188 1.108 -0.003", "H -2.749 1.704 -2.052", "H -2.315 -0.016 -2.258", "H -1.036 1.214 -2.013", "H 3.207 -2.609 -0.256", "H 2.779 -2.818 1.336", "H 1.601 -1.693 -2.166", "H 0.070 -1.084 -1.914", "H -0.353 -1.258 1.969", "H -0.050 2.469 1.263", "H -1.413 0.102 0.046", "H 0.567 0.034 1.372", "H -1.432 2.145 0.602", "H 1.676 1.639 -0.215", "H 1.560 0.582 -1.342", "H 2.827 0.822 1.608", "H 3.339 -0.597 1.230"]}, "run_times": ["search by a learned potential (OrbMol-v2) plus a model of solvation (31 atoms): 844 s on 32 vCPUs (AMD EPYC).", "convergence of saddles, with the descents to their ends, by B3LYP-D4 in C-PCM water, in PySCF, 5 runs (31 atoms): 627 to 2,158 s each on 8 vCPUs (AMD EPYC, Intel Xeon).", "relaxation of the lowest candidates by B3LYP-D4 in C-PCM water, in PySCF, 3 runs (31 atoms): 427 to 583 s each on 8 vCPUs (AMD EPYC).", "vibrations by B3LYP-D4 in C-PCM water, in PySCF, 5 runs (31 atoms): 661 to 1,181 s each on 32 vCPUs (AMD EPYC, Intel Xeon).", "def2-TZVPD single points in PySCF, in four functionals in SMD water, and in ωB97M-V also in C-PCM and a vacuum, 11 runs (2 to 31 atoms): 11 to 1,972 s each on 4 vCPUs (AMD EPYC, Intel Xeon).", "search by a learned potential (OrbMol-v2) plus a model of solvation, 3 runs (11 to 19 atoms): 122 to 333 s each on 16 vCPUs (AMD EPYC, Intel Xeon).", "relaxation of the lowest candidates by B3LYP-D4 in C-PCM water, in PySCF, 5 runs (2 to 19 atoms): 12 to 256 s each on 4 vCPUs (AMD EPYC).", "vibrations by B3LYP-D4 in C-PCM water, in PySCF (19 atoms): 210 s on 16 vCPUs (AMD EPYC).", "vibrations by B3LYP-D4 in C-PCM water, in PySCF, 4 runs (2 to 12 atoms): 7 to 189 s each on 4 vCPUs (AMD EPYC).", "search by a learned potential (OrbMol-v2) plus a model of solvation, 2 runs (2 to 10 atoms): 11 to 20 s each on 4 vCPUs (AMD EPYC)."]}